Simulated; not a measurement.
{"formula": "EuSi2", "space_group": "P6/mmm", "property": "Mössbauer parameters", "of": {"nucleus": "151Eu"}, "method": {"name": "r²SCAN", "program": "dft", "known_error": "In our tests its isomer shifts missed 26 measured ones by 1.3 mm/s on average, of a range of 14."}, "notes": ["The parameters are for atoms at rest. Velocities are for the γ ray of 21.54 keV. The coupling is eQVzz, for the ground level's tabulated quadrupole moment Q of +903 mb (Stone, IAEA, INDC(NDS)-0833, 2021).", "The isomer shift is against EuF₃, from the density at the nucleus by a straight line that is fitted to the measured shifts of 26 sites. It spreads the shifts of Eu(II) about half as widely again as they are measured. For Eu(III) it has held only in oxides and a fluoride. Beside Cl and Br, r²SCAN left that ion partly divalent, and its shift 4 mm/s too low. We haven't compared this nucleus's calculated couplings with measured ones.", "Spin–orbit coupling is left out, which can move the gradients at and beside Eu. In our tests it moved some heavy elements' by next to nothing, and Bi's in Bi₂Se₃ by over half.", "The gradients are those of the magnetic state, whose order, uneven filling of the orbitals or slight distortion can give a site a gradient or an asymmetry that the structure's symmetry forbids.", "In a metal, Eu that is really trivalent or of intermediate valence can come out too nearly divalent, with a shift that is several mm/s too low.", "The remaining notes are on the crystal's structure and ground state.", "A real form can lie above another if it is made at high pressure or temperature. DFT can also misrank two forms, as r²SCAN puts rutile above anatase, and hcp Co above bcc.", "r²SCAN puts Eu's filled 4f levels too high, which narrows the gap of a compound of divalent Eu or closes it, and its volume can be 5% too small. It also binds trivalent Eu too weakly, by about 0.6 eV for each Eu atom beyond its usual error, in our test against measurement.", "r²SCAN can choose the wrong magnetic order in a metal."], "caution": "The crystal's structure or ground state is in some doubt; see the notes after the results.", "structure": {"cell": {"a": 4.057, "c": 4.286}, "sites": [["Eu", "1a", 0, 0, 0], ["Si", "2d", "1/3", "2/3", 0.5]], "relaxed_in": "r²SCAN", "starting_structure": "a calculated one from the Materials Project"}, "values": {"sites": {"Eu": {"isomer_shift_mm_per_s": -8.3, "quadrupole_coupling_mm_per_s": 3.76, "Vzz_1e21_V_per_m2": 2.99, "asymmetry": 0.16, "Vzz_axis": "along c"}}}, "ground_state": {"method": "r²SCAN", "program": "dft", "energy_above_hull_meV_per_atom": 40, "magnetic_order": "antiferromagnetic"}, "notes_on_the_results": {"notes": ["No hyperfine field is given, since in our tests at Eu and Gd its contact part was 3 to 8 times the whole measured field.", "The remaining notes are on the crystal's structure and ground state.", "The crystal lies 40 meV per atom above another structure of this formula, a measured one (COD 1527357) in space group I4_1/amd.", "A non-collinear magnetic order, of which none was calculated, is likely to be lower."]}, "run_times": {"this_property": ["r²SCAN single point with electric field gradients, 2 runs (12 atoms, spin-polarised): 41 s (360 k-points) and 63 s (768 k-points) on 16 vCPUs (AMD EPYC)."]}}